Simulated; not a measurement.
{"formula": "Mg2Au6Sn", "space_group": "C2/m", "property": "Mössbauer parameters", "of": {"nucleus": "197Au"}, "method": {"name": "r²SCAN", "program": "dft", "known_error": "Those of linear gold(I) were 11 to 38% too small, and those of square-planar gold(III) up to 1.9 mm/s off, most of all where the measured one is near zero."}, "notes": ["Spin–orbit coupling is left out, which can move the gradients at and beside Au and Sn. In our tests it moved some heavy elements' by next to nothing, and Bi's in Bi₂Se₃ by over half."], "structure": {"cell": {"a": 4.934, "b": 14.749, "c": 5.139, "beta": 118.47}, "sites": [["Mg", "4g", 0, 0.334, 0], ["Au", "4i", 0.3385, 0, 0.1663], ["Au", "8j", 0.1641, 0.1722, 0.3203], ["Sn", "2c", 0, 0, 0.5]], "relaxed_in": "r²SCAN", "starting_structure": "a calculated one from the Alexandria database"}, "values": {"sites": {"Au1": {"isomer_shift_mm_per_s": null, "quadrupole_splitting_mm_per_s": -1.42, "Vzz_1e21_V_per_m2": -12.9, "asymmetry": 0.5, "Vzz_axis": "along its bonds to Au and Sn"}, "Au2": {"isomer_shift_mm_per_s": null, "quadrupole_splitting_mm_per_s": -1.13, "Vzz_1e21_V_per_m2": -10.3, "asymmetry": 0.4, "Vzz_axis": "at 87° to its shortest bond (to Mg)"}}}, "ground_state": {"method": "r²SCAN", "program": "dft", "energy_above_hull_meV_per_atom": 57, "magnetic_order": "none"}, "notes_on_the_results": {"notes": ["The parameters are for atoms at rest. Velocities are for the γ ray of 77.3 keV. The splitting has the sign of eQVzz, for the ground level's tabulated quadrupole moment Q of +547 mb (Stone, IAEA, INDC(NDS)-0833, 2021). A site's number counts its element's sites in the structure's order.", "At Au1 the isomer shift comes out as +1.89 mm/s.", "At Au2 the isomer shift comes out as +1.98 mm/s.", "By Löwdin's projections in the DFT code, Au1's d orbitals hold 9.74 electrons, and dxy + dx²−y² − (dxz + dyz)/2 − dz² is +0.03, with z along the axis of Vzz; Au2's d orbitals hold 9.79 electrons, and dxy + dx²−y² − (dxz + dyz)/2 − dz² is 0.00, with z along the axis of Vzz. These counts move charge from anions to cations, so they compare only between sites with like neighbours, and to about 0.03 electron. A positive imbalance makes Vzz more positive, but uneven p orbitals, which aren't counted, often outweigh it.", "The isomer shift is against a source in Pt, from the density at the nucleus by a straight line that is fitted to the measured shifts of 12 sites. It misses those by nearly a fifth of their range, so the shift isn't given as a value."]}, "run_times": {"this_property": ["r²SCAN single point with electric field gradients (9 atoms, 2,808 k-points): 1.8 min on 16 vCPUs (Intel Xeon).", "r²SCAN single point with electric field gradients on a coarser k-mesh as a check (9 atoms, 1,404 k-points): 37 s on 16 vCPUs (Intel Xeon).", "r²SCAN single point (9 atoms, 600 k-points): 19 s on 16 vCPUs (AMD EPYC).", "Together these used 44 vCPU-minutes."]}}